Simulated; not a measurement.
{"formula": "Ag7Au3In2", "space_group": "Cmmm", "property": "electric field gradients and quadrupole couplings", "method": {"name": "r²SCAN", "program": "dft", "known_error": "In our tests on 74 crystals, 83 quadrupole couplings of various elements lay typically 10% from the measured ones, and within 25% four times in five, though small ones can be far off."}, "notes": ["The gradients are for atoms at rest. Vzz is the tensor's principal value of largest size. A coupling is the size of eQVzz/h, for the isotope's tabulated quadrupole moment Q (Stone, IAEA, INDC(NDS)-0833, 2021). A site's number counts its element's sites in the structure's order. The gradients are calculated with harder PAW data than usual, which can change the gradients at elements other than Au by about a tenth.", "Spin–orbit coupling is left out, which can move the gradients at and beside Au and In. In our tests it moved some heavy elements' by next to nothing, and Bi's in Bi₂Se₃ by over half."], "caution": "Some of these results are doubtful; see the notes after them.", "structure": {"cell": {"a": 3.932, "b": 29.319, "c": 4.102}, "sites": [["Ag", "2a", 0, 0, 0], ["Ag", "4i", 0, 0.2869, 0], ["Ag", "4i", 0, 0.4258, 0], ["Ag", "4j", 0, 0.0719, 0.5], ["Au", "2c", 0.5, 0, 0.5], ["Au", "4j", 0, 0.2126, 0.5], ["In", "4j", 0, 0.3562, 0.5]], "relaxed_in": "r²SCAN", "starting_structure": "a calculated one from the Alexandria database"}, "values": {"sites": {"Ag1": {"Vzz_1e21_V_per_m2": 3.78, "asymmetry": 0.16}, "Ag2": {"Vzz_1e21_V_per_m2": 4.21, "asymmetry": 0.4}, "Ag3": {"Vzz_1e21_V_per_m2": 1.82, "asymmetry": 0.92}, "Ag4": {"Vzz_1e21_V_per_m2": -1.62, "asymmetry": 0.89}, "In": {"Vzz_1e21_V_per_m2": -11.5, "asymmetry": 0.28, "isotope": "115In", "quadrupole_coupling_size_MHz": 214, "highest_NQR_line_MHz": 35.4}}}, "ground_state": {"method": "r²SCAN", "program": "dft", "energy_above_hull_meV_per_atom": 101, "magnetic_order": "none"}, "notes_on_the_results": {"notes": ["At Au1, a coarser mesh of k-points changes the gradient by 13%.", "At Au2, a coarser mesh of k-points changes the gradient by 21%.", "By Löwdin's projections, Au1's d orbitals hold 9.80 electrons, and dxy + dx²−y² − (dxz + dyz)/2 − dz² is 0.00, with z along the axis of Vzz; Au2's d orbitals hold 9.74 electrons, and dxy + dx²−y² − (dxz + dyz)/2 − dz² is +0.03, with z along the axis of Vzz. These counts move charge from anions to cations, so they compare only between sites with like neighbours, and to about 0.03 electron. A positive imbalance makes Vzz more positive, but uneven p orbitals, which aren't counted, often outweigh it.", "At Ag1, Ag2, Ag3, Ag4 and In, a coarser mesh of k-points may change the gradient by up to a quarter, or by 0.04 × 10²¹ V/m² where it is small.", "Where the asymmetry is near 1, Vzz's sign and axis say little.", "The remaining notes are on the crystal's structure and ground state.", "The crystal's relaxation began in space group C2/m with 12 atoms in the primitive cell, and ended within 0.03 Å of the higher symmetry of space group Cmmm."]}, "run_times": {"this_property": ["r²SCAN single point with electric field gradients, 2 runs (12 atoms, 800 eV cutoff): 50 s (480 k-points) and 91 s (960 k-points) on 16 vCPUs (Intel Xeon).", "r²SCAN single point (12 atoms, 480 k-points): 38 s on 16 vCPUs (Intel Xeon).", "Together these used 48 vCPU-minutes."]}}